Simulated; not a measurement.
{"material": "amorphous HfAl₂O₅", "defect": "interstitial K", "method": "These results are calculated by density functional theory, in the hybrid HSE06 unless a key names another functional. The film is modelled by 6 periodic cells, with no surface, which were chosen from 8 for a low energy and a wide gap. First the learned potential PET-MAD-S 1.6 quenched them from the melt at about 70 K/ps, with springs to keep hot anions from pairing. r²SCAN then aged each by keeping whichever of over 100 local disturbances lowered it, and r²SCAN+rVV10 relaxed it to zero stress. Plain r²SCAN then relaxed its atoms once more. Each site is a random hollow of a cell. The film only relaxes about the defect, and isn't melted or annealed with it, so an impurity that was there during growth may be bonded otherwise. The search can move the defect by a bond or more, and to another place at each charge. Our plane-wave PAW DFT code relaxed each charge at fixed volume and spin, first in r²SCAN (500 eV) from distorted starts and from the neighbouring charges' structures, and then in HSE06 (450 eV) from the best of those, at the k-point (¼, ¼, ¼), with Γ too for the band edges. Spin–orbit coupling and zero-point motion are left out. Charged cells have Kumagai and Oba's correction, and vertical levels that of Gake et al., both in our own code, with the film's dielectric constants from perturbation theory in r²SCAN, at Γ in one to three of its cells.", "known_error": "In our tests, mostly on vacancies, H and main-group guests in oxides and nitrides, a site's thermodynamic level in HSE06 moved by 0.05 eV in VASP at the same structures (root mean square), by 0.2 in a cell four times as large, and by 0.2 with 60% more starts, which moved a mean of six sites by 0.1. Most hardly moved, and a few by 1 eV or more. Those starts moved HSE06's vertical levels by 0.4 eV, and formation energies in both HSE06 and r²SCAN by 0.2, apart from two sites in Si₃N₄. Where we compared them, HSE06's gaps of such cells lay from about 1.5 eV under measured ones (SiO₂ and AlN) to about 1 over (Nb₂O₅), so whether a level near an edge is in a real film's gap isn't settled.", "check_against_measurements": "In HSE06, eleven vertical levels in amorphous oxides were 0.9 eV from measured absorption, photoemission and detrapping energies (root mean square), which misses our bar of 0.6, though an absorption also has the attraction that these leave out. The error in a change was 1.2 eV, against 2.1 for predicting none. HSE06's thermodynamic levels in two silicate glasses failed against redox potentials in melts: under 80% of pairs were in order, and changes were worse than predicting none. A melt compensates each charge and these cells don't, and the errors follow the defect's charge, by about 1 eV for each unit.", "definitions": "A level is the Fermi level at which two relaxed charges are equal in energy, whatever barrier lies between them. A vertical level keeps the atoms of its first charge, and has no attraction between electron and hole. Each method's edges are its own highest filled and lowest empty levels of the same cell with nothing added. They can be tail states, and they and the film's own traps can lie on the miscoordinated atoms that a fast quench leaves. U is the level at which a charge gains an electron less that at which it loses one. It is given only at sites where every carrier is on or beside the defect, and the spin on the K changes in both steps with no bond between anions made or broken, so its mean needn't be the difference of the mean levels. A carrier counts as spread if under about half of it lies in a sphere of 15 atoms' volume. So small a cell can't hold a shallow, hydrogen-like state. A state with no unpaired electron is spin-restricted. Each method has its own state of each charge, which is the lowest that it found, except that one with a spread carrier has to be 0.7 eV lower to count, and one with a carrier trapped elsewhere 0.5 eV. Charges that weren't tried can be lower, as the film itself can trap further carriers. A bond is any contact within 0.45 Å of the covalent radii's sum that no third atom bridges at over 80°. Formation energies have the Fermi level at the method's own valence edge, and exchange atoms with bcc K. They leave out what the glass itself gained, where undoing the defect shows a gain. If the K held all the change, its formal valence would be the charge. An atom's spin or share is that in its Voronoi cell.", "charges_tried": ["+1", "0"], "site": "3 of 6", "place_angstrom": [0.48, 0.36, 1.21], "the_host_cells_atoms_by_number_of_bonds_in_r2scan": {"Al": {"4": 9, "5": 15, "6": 4}, "Hf": {"6": 4, "7": 8, "8": 2}, "O": {"2": 1, "3": 47, "4": 22}}, "structure_before_relaxing_made_from_the_r2scan_host": {"lattice_angstrom": [[10.481, 0.263, -0.038], [0.264, 10.59, -0.136], [-0.039, -0.135, 10.837]], "positions_angstrom": {"Al1": [2.54, 3.18, 4.39], "Al2": [7.61, 3.88, 3.61], "Al3": [4.09, 4.8, 6.17], "Al4": [2.14, 8.14, 10.09], "Al5": [4.67, 5.15, 3.28], "Al6": [9.76, 1.92, 10.57], "Al7": [1.59, 0.49, 8.94], "Al8": [3.72, 10.26, 3.5], "Al9": [9.7, 6.68, 6.04], "Al10": [6.31, 9.16, 2.06], "Al11": [3.95, 3.42, 10.56], "Al12": [9.69, 4.06, 1.84], "Al13": [10.24, 7.91, 8.89], "Al14": [7.59, 6.3, 1.47], "Al15": [4.96, 1.39, 8.42], "Al16": [0.6, 8.87, 3.81], "Al17": [2.54, 2.82, 7.79], "Al18": [7.03, 5.8, 5.54], "Al19": [2.71, 5.88, 8.88], "Al20": [3.35, 7.82, 2.44], "Al21": [9.65, 8.5, 0.91], "Al22": [8.26, 8.24, 3.76], "Al23": [1.1, 8.61, 6.72], "Al24": [0.82, 0.79, 4.53], "Al25": [1.73, 5.48, 1.15], "Al26": [1.81, 6.0, 4.28], "Al27": [3.59, 10.35, 6.35], "Al28": [10.05, 3.88, 5.13], "Hf29": [7.59, 8.49, 7.12], "Hf30": [4.67, 6.72, 10.85], "Hf31": [1.92, 1.95, 1.38], "Hf32": [9.55, 1.03, 7.12], "Hf33": [7.17, 3.52, 10.49], "Hf34": [4.58, 7.74, 7.24], "Hf35": [7.5, 0.05, 9.79], "Hf36": [8.48, 0.85, 2.29], "Hf37": [7.74, 6.49, 9.3], "Hf38": [5.11, 1.92, 2.23], "Hf39": [4.42, 10.18, 0.06], "Hf40": [10.28, 4.29, 8.42], "Hf41": [7.05, 3.12, 7.06], "Hf42": [6.4, 0.3, 5.38], "O43": [5.92, 7.19, 5.9], "O44": [7.96, 4.56, 1.71], "O45": [9.86, 8.2, 7.03], "O46": [2.31, 8.97, 3.36], "O47": [3.54, 5.99, 7.27], "O48": [9.78, 6.16, 9.02], "O49": [5.51, 3.45, 0.78], "O50": [1.46, 7.47, 8.39], "O51": [1.8, 4.37, 8.51], "O52": [10.19, 2.38, 1.48], "O53": [0.83, 7.2, 5.14], "O54": [5.82, 8.59, 0.39], "O55": [3.98, 3.45, 3.28], "O56": [5.61, 10.54, 9.31], "O57": [8.08, 6.46, 7.06], "O58": [5.83, 0.27, 1.38], "O59": [9.23, 0.88, 9.25], "O60": [10.29, 5.06, 6.48], "O61": [0.83, 10.07, 7.77], "O62": [8.57, 6.69, 4.64], "O63": [2.51, 3.87, 0.84], "O64": [0.13, 5.12, 1.5], "O65": [9.0, 2.91, 7.6], "O66": [8.76, 10.03, 0.68], "O67": [7.3, 4.57, 8.74], "O68": [1.02, 1.2, 10.51], "O69": [7.99, 1.82, 0.42], "O70": [9.35, 3.62, 10.21], "O71": [10.23, 0.31, 3.19], "O72": [5.78, 4.56, 6.37], "O73": [2.15, 6.3, 10.61], "O74": [7.14, 7.6, 2.54], "O75": [0.38, 8.28, 10.57], "O76": [5.58, 1.7, 6.75], "O77": [7.02, 2.29, 3.01], "O78": [7.91, 10.47, 7.52], "O79": [7.94, 1.5, 5.73], "O80": [4.77, 8.89, 3.0], "O81": [2.9, 8.75, 6.54], "O82": [3.98, 2.82, 8.86], "O83": [4.47, 6.33, 1.99], "O84": [0.94, 2.09, 8.15], "O85": [2.09, 6.49, 2.61], "O86": [7.81, 9.14, 5.25], "O87": [3.59, 5.64, 4.64], "O88": [0.47, 9.8, 5.34], "O89": [3.74, 1.65, 11.16], "O90": [6.23, 7.64, 8.49], "O91": [0.09, 1.95, 5.62], "O92": [8.02, 4.15, 5.43], "O93": [2.73, 9.84, 9.73], "O94": [4.16, 5.06, 9.86], "O95": [9.83, 8.37, 2.75], "O96": [8.5, 8.55, 9.11], "O97": [3.12, 0.86, 7.83], "O98": [5.28, 9.72, 6.41], "O99": [4.96, 0.77, 4.01], "O100": [6.61, 2.11, 9.07], "O101": [3.21, 0.46, 2.07], "O102": [6.57, 5.88, 0.04], "O103": [3.09, 3.32, 6.12], "O104": [1.64, 2.03, 3.42], "O105": [3.3, 8.44, 0.77], "O106": [1.22, 4.37, 4.44], "O107": [2.6, 0.41, 5.05], "O108": [7.59, 10.04, 3.11], "O109": [8.67, 7.14, 0.4], "O110": [3.78, 7.56, 9.22], "O111": [6.33, 5.11, 3.8], "O112": [9.38, 3.67, 3.52], "K113": [0.48, 0.36, 1.21]}}, "gap_in_hse06_ev": 5.73, "gap_in_r2scan_ev": 4.53, "levels": [{"charges": "+1/0", "above_valence_edge_in_hse06_ev": 4.84, "below_conduction_edge_in_hse06_ev": 0.89, "above_valence_edge_in_r2scan_ev": 3.97, "notes_on_hse06": ["Here a carrier lies mainly on the film's atoms beyond the defect's first neighbours at charge 0, in a trap that the film has anyway or that the defect made."]}], "states_in_hse06": [{"charge": "+1", "unpaired_electrons": 0, "lowest_of_the_charges_tried_at_fermi_levels": "below 4.84 eV", "formation_energy_in_r2scan_ev": -2.46, "correction_included_in_hse06_ev": 0.34, "bonds_of_the_added_K": "O at 2.44, O at 2.51, O at 2.56, O at 2.62, O at 2.65, O at 2.70, O at 2.80, O at 2.95, O at 3.01, O at 3.05 Å", "unpaired_electrons_tried_in_either_method": [0], "starts": {"HSE06": 1, "r²SCAN": 7}, "largest_force_ev_per_angstrom": 0.026, "relaxed_positions_of_atoms_that_moved_over_0.15_angstrom": {"Al1": [2.55, 2.99, 4.43], "Al16": [0.69, 8.46, 3.96], "Al24": [0.71, 0.68, 4.51], "Al26": [1.84, 5.82, 4.25], "Hf31": [1.98, 2.16, 1.39], "Hf36": [8.26, 0.81, 2.32], "O52": [10.37, 2.61, 1.41], "O53": [0.83, 7.02, 5.07], "O71": [9.93, 0.58, 3.24], "O88": [0.49, 9.65, 5.26], "O106": [1.25, 4.22, 4.41], "K113": [0.88, -0.54, 1.4]}}, {"charge": "0", "unpaired_electrons": 1, "carriers": "some trapped elsewhere in the film", "lowest_of_the_charges_tried_at_fermi_levels": "above 4.84 eV", "formation_energy_in_r2scan_ev": 1.52, "bonds_of_the_added_K": "O at 2.44, O at 2.53, O at 2.57, O at 2.60, O at 2.61, O at 2.75, O at 2.83, O at 2.92, O at 3.00, O at 3.04 Å", "atoms_with_most_spin": [{"atom": "Hf38", "spin": 0.4, "from_the_added_atom_angstrom": 4.8, "bonds": "O at 2.07, O at 2.14, O at 2.15, O at 2.23, O at 2.25, O at 2.31, O at 2.33 Å"}, {"atom": "Hf31", "spin": 0.27, "from_the_added_atom_angstrom": 2.9, "bonds": "O at 2.02, O at 2.08, O at 2.08, O at 2.16, O at 2.16, O at 2.19 Å"}], "unpaired_electrons_tried_in_either_method": [1], "starts": {"HSE06": 2, "r²SCAN": 14}, "largest_force_ev_per_angstrom": 0.026, "relaxed_positions_of_atoms_that_moved_over_0.15_angstrom": {"Al1": [2.61, 3.01, 4.41], "Al16": [0.68, 8.47, 3.96], "Al21": [9.52, 8.4, 0.91], "Al24": [0.7, 0.69, 4.51], "Al26": [1.87, 5.85, 4.25], "Hf31": [2.03, 2.13, 1.38], "Hf36": [8.21, 0.85, 2.34], "Hf38": [4.94, 1.93, 2.17], "O52": [10.37, 2.61, 1.43], "O53": [0.82, 7.02, 5.07], "O55": [4.05, 3.52, 3.45], "O71": [9.89, 0.62, 3.26], "O75": [0.34, 8.14, 10.6], "O88": [0.48, 9.65, 5.26], "O89": [3.74, 1.62, 11.01], "O104": [1.69, 1.88, 3.42], "O106": [1.29, 4.23, 4.41], "O108": [7.44, 10.0, 3.16], "K113": [0.84, -0.53, 1.4]}}]}